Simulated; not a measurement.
{"formula": "CdTe", "space_group": "F-43m", "property": "point defect", "of": {"defect": "Ni on Cd's site"}, "method": {"name": "r²SCAN+rVV10 supercell at one k-point, searched from several starting structures in PBEsol, corrected for its size, and set against HSE06's band edges, with the energies of the states that are stable or nearly so from a larger supercell of 128 atoms", "program": "VASP 6.6.1, with our DFT code for the band edges and the permittivity, and pydefect 0.10.1 for the correction", "known_error": "Twenty-nine levels of Ti to Cu, nearly all in tetrahedral semiconductors, were 0.2 eV from measured ones on average, but both in gaps of over 3.5 eV were 0.8 too high; formation energies were 0.5 eV off for Schottky and Frenkel pairs, nearly all in halides, and a like calculation of neutral oxygen vacancies was 0.8 eV off; those tests had no larger supercell. This method failed a later check on 3d metals on a host atom's site, though it would have passed without the cases in Ge. It missed 8 of 35 measured levels, and we allowed at most a fifth. With each missed one put at a band edge, it was off by 19% of the gap on average, and a guess of mid-gap by 23%. That leaves out 10 more, which it hadn't been run for. Of the 19 in hosts other than Ge it missed 1, and was off by 10%, against that guess's 24%."}, "notes": ["Charges from +2 to −2 were calculated, in a supercell of 54 atoms whose images lie 13.8 Å apart. There, at one mean-value k-point, away from Γ, VASP relaxed 23 defect structures with PBEsol, and then, with r²SCAN+rVV10, the best at each charge that the defect held. A relaxation stops, often at its first step in the second functional, once it is predicted to gain under 4 meV more in the first or 8 meV in the second, and that gain is counted. One that runs out of steps may have up to 50 meV left. The size correction (after Kumagai and Oba) uses a static permittivity of 10.5.", "The remaining notes are on the crystal's structure and ground state.", "Without spin–orbit coupling, a narrow gap in r²SCAN+rVV10 of a compound of Sb, Te, Hg or Tl can be too wide as well as too narrow.", "With spin–orbit coupling a gap in r²SCAN+rVV10 is usually too narrow, so it needn't be nearer the real one than the gap without."], "caution": "Some of these results are doubtful; see the notes after them.", "structure": {"cell": {"a": 6.52}, "sites": [["Cd", "4a", 0, 0, 0], ["Te", "4c", 0.25, 0.25, 0.25]], "relaxed_in": "r²SCAN+rVV10", "starting_structure": "a measured one from the Crystallography Open Database"}, "values": {"host_band_gap_eV": 1.57, "stable_charges": [0, -1], "further_charges_may_be_stable": true, "transition_levels": [{"charges": "0/-1", "above_valence_band_eV": 1.16, "below_conduction_band_eV": 0.41}], "formation_energy_with_fermi_level_at_valence_band_top_eV": {"+1": 0.95, "0": 0.83, "-1": 1.99, "-2": 4.11}, "formation_energy_with_fermi_level_in_mid_gap_eV": 0.83, "growth_for_these_energies": {"favours_the_defect": "most", "chemical_potentials_from_elements_at_0_K_eV": {"Ni": 0.0, "Cd": -0.62}, "in_equilibrium_with": ["solid NiTe (structure by analogy)"]}, "unpaired_electrons": {"0": 2, "-1": 1}, "capture_of_a_carrier": {"charge_before": -1, "captures": "hole", "zero_phonon_line_eV": 1.16, "relaxation_energy_eV": 0.15, "mean_phonon_energy_meV": 12, "huang_rhys_factor": 12.6, "classical_barrier_to_nonradiative_capture_eV": 1.65, "emission_peak_if_radiative_eV": 1.01, "emission_width_at_300_K_eV": 0.21}}, "measured": ["Measured on CdTe (F-43m): defect level below the conduction band 0.92 eV (for Ni, deep acceptor, Cd site)."], "ground_state": {"method": "r²SCAN+rVV10", "program": "our DFT code", "energy_above_hull_meV_per_atom": 0, "magnetic_order": "none"}, "notes_on_the_results": {"notes": ["Aligned by the mean electrostatic potential, HSE06's valence-band top lies 0.22 eV below r²SCAN+rVV10's, and its conduction-band bottom 0.19 eV above r²SCAN+rVV10's, whose gap is 1.17 eV with the supercell's settings. These values leave out spin–orbit coupling, which narrows the ground state's gap by 0.26 eV. Unless it is said below, a deep level stays put while those edges move, so its depth changes by that edge's shift.", "With r²SCAN+rVV10, VASP also relaxed the states that are stable or nearly so in a larger supercell, of 128 atoms whose images lie 18.4 Å apart, and corrected them likewise. That changed their energies by −0.07 eV at +1, 0.00 eV at 0 and 0.00 eV at −1. The results include those changes, while the structures, the relaxation that follows a capture and any other state's energy are the first cell's. Counting from the valence-band top, the first cell alone gave (0/−1) at 1.16 eV.", "No positive state was found to be stable in the gap (though the crossing (+1/0) lies only 0.12 eV inside the valence band).", "At a charge of 0, with two unpaired electrons and 77% of the atoms' spin on one Ni, it has 4 Te at 2.58 to 2.61 Å, where Cd had 4 Te at 2.82 Å. At a charge of −1, with one unpaired electron and 89% of the atoms' spin on one Ni, it has 4 Te at 2.55 to 2.58 Å, where Cd had 4 Te at 2.82 Å.", "At a charge of −1 the defect can capture a hole from the valence-band top, which frees 1.16 eV. The atoms then move, by 2.8 amu^½ Å in mass-weighted distance, and give 0.15 eV to phonons, so the emission peaks at 1.01 eV. Of that relaxation, 0.06 eV is the correction for the cell's size, mostly for the ions' polarisation beyond it. The motion and its forces are only those within the cell. By the forces that set off that motion, the phonons' mean energy is 12 meV, and so the Huang–Rhys factor is 13. That makes the band 0.10 eV wide at half its height in the cold, and 0.21 eV at 300 K. The two states' parabolas cross 1.7 eV up, which is the classical barrier to capture without light. Any error in HSE06's gap passes into these energies. Stiff modes rule the phonons' mean energy, so the Huang–Rhys factor is a lower bound. This isn't the light of a transition within Ni's own d or f shells, which wasn't calculated. In our tests in GaN, this method's emission peaks were 0.15 to 0.9 eV too low.", "Where Ni has a partly filled d or f shell, its levels are less sure, since r²SCAN misplaces such a shell. At a charge of +2 a state with two unpaired electrons lay lowest in PBEsol, but had some of its charge in a band. So the one that was kept, with no unpaired electrons, may be an excited state, and that charge more stable than it seems.", "These numbers aren't settled, and are only for information. With the Fermi level at the valence-band top, the formation energy came out at 1.75 eV at a charge of +2.", "At a charge of +1, where it isn't stable, the last carriers may be the band's own, which only so small a cell holds near the defect. An electron that might trap itself beside it wasn't sought. Only the nearest neighbours are listed, so longer bonds may be left out.", "The functionals r²SCAN+rVV10, HSE06 and DD-RSH-CAM disagree on whether this defect can turn negative (an acceptor level): in r²SCAN+rVV10 and HSE06 it is stable at a charge of 0 and −1; in DD-RSH-CAM at 0. A level counts here however deep it is, and needn't dope the crystal. Further charges may be stable in r²SCAN+rVV10. The one level that can be compared is (0/−1): r²SCAN+rVV10 and HSE06 put it 74% and 71% of the way up their gaps, and differ by 3% of the gap. These results aren't independent: each hybrid starts from r²SCAN+rVV10's structures and spins and tries no other charge, and r²SCAN+rVV10 takes HSE06's band edges."]}, "run_times": {"this_property": ["Our DFT code, r²SCAN single point, 2 runs (2 atoms): 2 s (5×5×5 k-mesh) and 3 s (8×8×8 k-mesh) on 4 vCPUs (Intel Xeon 6975P-C).", "Our DFT code, r²SCAN single point with band energies, 3 runs (2 atoms): from 3 s (7×7×7 k-mesh, bands at 4 k-points) to 5 s (5×5×5 k-mesh, bands at 2 k-points) on 4 vCPUs, summing to 12 s.", "Our DFT code, HSE06 single point (2 atoms, 6×6×6 k-mesh): 4 s on 16 vCPUs (AMD EPYC).", "Our DFT code, r²SCAN DFPT Γ-point phonons, permittivity and Born charges with their ground state (2 atoms, 7×7×7 k-mesh, 10×10×10 k-mesh for the density and further k-points of its own for the field's response): 36 s on 4 vCPUs (AMD EPYC).", "pydefect, finite-size charge corrections, 26 runs: 2 to 4 s each on 4 vCPUs, summing to 61 s.", "Its runs, timed or not, include those on the perfect crystal, and any on an element, but not those behind its hull of competing phases."]}}